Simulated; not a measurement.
{"formula": "Gd3S4", "space_group": "I-43d", "property": "orbital make-up of the electronic states", "method": {"name": "r²SCAN, with Löwdin's projections of the states", "program": "our DFT code", "known_error": "In our tests on 61 crystals, our DFT code and VASP agreed within 0.05 eV on a centre and 1 point on a share nine times in ten, but another choice of orbitals often changes a share by 10 to 60% of itself, and typically moves a centre by 0.1 eV, or by 0.3 for an early metal's d and 0.7 for a metal's p."}, "notes": ["Our DFT code projects the states on free atoms' orbitals, made orthogonal by Löwdin's method, and our own script averages over energy, so counts and shares are approximate.", "A shell's centre is the mean energy of the middle 80% of its filled states, over all its element's atoms, and its marks are the means around their 10% and 90% points. Its count includes its share of the bonds, so a formally empty shell has one too.", "r²SCAN puts Gd's filled 4f states about 3 eV too high, and its empty ones too low.", "Energies are from the Fermi level, and states are counted down to −12 eV, or −17 for Gd 5d and S 3p. A shell may have gaps between its marks, so its centre is a mean and needn't be a level. Weight in a distant band can pull a mark far out, and the centre too.", "Densities of states are of both spins, and are converged to about 5%, except beside narrow peaks and in dips. Those at the Fermi level are averaged over about 0.1 eV, so beside a steep edge they take in its tail.", "The rest of the states lies in shells that aren't named, such as most elements' outer s, or in no orbital, as between the atoms. Most metals' empty p shells aren't projected on, so their neighbours' counts and shares take in part of that weight.", "The d shell of Gd is wide enough to take in part of the neighbours' states, so its weight in the filled states and at the Fermi level can be too high.", "These states are calculated without spin–orbit coupling, which would split Gd 4f.", "The remaining notes are on the crystal's structure and ground state.", "A real form can lie above another if it is made at high pressure or temperature. DFT can also misrank two forms, as r²SCAN puts rutile above anatase, and hcp Co above bcc.", "r²SCAN can choose the wrong magnetic order in a metal."], "caution": "The crystal's structure or ground state is in some doubt; see the notes after the results.", "structure": {"cell": {"a": 8.402}, "sites": [["Gd", "12a", 0.375, 0, 0.25], ["S", "16c", 0.0717, 0.0717, 0.0717]], "relaxed_in": "r²SCAN", "starting_structure": "a calculated one from the Materials Project"}, "values": {"filled_shells": {"Gd 5d": {"electrons_per_atom": 1.9, "centre_eV": null, "lower_mark_eV": null, "upper_mark_eV": -1.4}, "Gd 4f": {"electrons_per_atom": 7.1, "centre_eV": -6.41, "lower_mark_eV": -6.5, "upper_mark_eV": -6.1}, "S 3p": {"electrons_per_atom": 4.6, "centre_eV": -4.89, "lower_mark_eV": -6.5, "upper_mark_eV": -3.4}}, "states_at_the_fermi_level_per_eV_per_atom": 0.84, "mean_states_per_eV_per_atom_in_ranges_from_the_fermi_level": {"−1.5 to 0 eV": 0.096, "−0.3 to 0 eV": 0.43, "0 to 0.3 eV": 1.11, "0 to 1.5 eV": 2.46}, "shares_at_the_fermi_level_percent": {"Gd 5d": 57, "Gd 4f": 29, "S 3p": 6, "the rest": 7}, "states_at_the_fermi_level_per_eV_per_atom_of_its_element": {"Gd 5d": 1.12, "Gd 4f": 0.57, "S 3p": 0.094}}, "ground_state": {"method": "r²SCAN", "program": "our DFT code", "energy_above_hull_meV_per_atom": 55, "magnetic_order": "antiferromagnetic", "kind_of_order_is_decided_in_this_method": false}, "notes_on_the_results": {"notes": ["Part of Gd 5d lies far down, among the s bands, which pull its lower mark down to −13.9 eV, and can pull its centre too, which comes out at −5.69 eV, so neither is given as a value.", "Within 1.5 eV of the Fermi level the density of states, per eV and atom and averaged over about 0.1 eV, is highest (8.57) at +0.65 eV. It stays above half of that from +0.48 to +0.78 eV. Unaveraged, it is under 0.002, as in a gap or a very light band, from about −2.88 to −0.58 eV.", "The remaining notes are on the crystal's structure and ground state.", "Another structure of this formula, one built by analogy with a form of Lu₃S₄, in space group I4/mmm, lies 13 meV per atom below the crystal.", "The magnetic order is undecided, since the lowest states are too close to rank with confidence."]}, "run_times": {"this_property": ["Our DFT code, r²SCAN single point with density of states (28 atoms, 75 k-points, 600-point k-mesh for the density of states, spin-polarised): 12 min on 16 vCPUs (AMD EPYC)."]}}